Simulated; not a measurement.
{"formula": "Mg6Sn5Bi", "space_group": "Immm", "property": "electric field gradients and quadrupole couplings", "method": {"name": "r²SCAN", "program": "dft", "known_error": "In our tests on 74 crystals, 83 quadrupole couplings of various elements lay typically 10% from the measured ones, and within 25% four times in five, though small ones can be far off."}, "notes": ["The gradients are for atoms at rest. Vzz is the tensor's principal value of largest size. A coupling is the size of eQVzz/h, for the isotope's tabulated quadrupole moment Q (Stone, IAEA, INDC(NDS)-0833, 2021, and for Bi arXiv:2503.19488). A site's number counts its element's sites in the structure's order. The gradients are calculated with harder PAW data than usual, which can change the gradients at elements other than Bi by about a tenth.", "Spin–orbit coupling is left out, which can move the gradients at and beside Sn and Bi. In our tests it moved some heavy elements' by next to nothing, and Bi's in Bi₂Se₃ by over half.", "The remaining notes are on the crystal's structure and ground state.", "r²SCAN puts grey tin, the reference for Sn, about 0.1 eV per atom too far below white tin, the metal (against the real difference in Mehl et al., arXiv:2010.07168). So a metal's formation energy can be about 0.1 eV too high for each Sn atom, as our fit to measured intermetallics also finds, with a wide scatter. That changes its energy above the hull only where elemental Sn is a competing phase."], "caution": "Some of these results are doubtful; see the notes after them.", "structure": {"cell": {"a": 4.641, "b": 8.497, "c": 14.62}, "sites": [["Mg", "4g", 0, 0.2452, 0], ["Mg", "8l", 0, 0.2504, 0.3321], ["Sn", "2b", 0, 0.5, 0.5], ["Sn", "4i", 0, 0, 0.1648], ["Sn", "4j", 0.5, 0, 0.3259], ["Bi", "2c", 0.5, 0.5, 0]], "relaxed_in": "r²SCAN", "starting_structure": "a calculated one from the Alexandria database"}, "values": {"sites": {"Mg1": {"Vzz_1e21_V_per_m2": -0.16, "asymmetry": 0.86, "isotope": "25Mg", "quadrupole_coupling_size_MHz": 0.757, "highest_NQR_line_MHz": 0.205}, "Mg2": {"Vzz_1e21_V_per_m2": 0.23, "asymmetry": 0.02, "isotope": "25Mg", "quadrupole_coupling_size_MHz": 1.09, "highest_NQR_line_MHz": 0.326}, "Sn1": {"Vzz_1e21_V_per_m2": -13.7, "asymmetry": 0.46}, "Sn2": {"Vzz_1e21_V_per_m2": -10.4, "asymmetry": 0.41}, "Sn3": {"Vzz_1e21_V_per_m2": -12.7, "asymmetry": 0.43}, "Bi": {"Vzz_1e21_V_per_m2": -30.9, "asymmetry": 0.76, "Vzz_axis": "along b", "isotope": "209Bi", "quadrupole_coupling_size_MHz": 315, "highest_NQR_line_MHz": 50.0}}}, "ground_state": {"method": "r²SCAN", "program": "dft", "energy_above_hull_meV_per_atom": 142, "magnetic_order": "none"}, "notes_on_the_results": {"notes": ["By Löwdin's projections, Bi's p orbital along the axis of Vzz holds 1.52 electrons, and the two across it 1.23 each on average. These counts move charge from anions to cations, so they compare only between sites with like neighbours, and to about 0.03 electron. In our tests such counts followed large changes of a gradient, but not always those of about 10%.", "At Mg1, Mg2, Sn1, Sn2 and Sn3, a coarser mesh of k-points may change the gradient by up to a quarter, or by 0.04 × 10²¹ V/m² where it is small.", "Where the asymmetry is near 1, Vzz's sign and axis say little."]}, "run_times": {"this_property": ["r²SCAN single point with electric field gradients, 2 runs (12 atoms, 800 eV cutoff): 23 s (324 k-points) and 51 s (768 k-points) on 16 vCPUs (AMD EPYC).", "r²SCAN single point (12 atoms, 324 k-points): 14 s on 16 vCPUs (AMD EPYC).", "Together these used 23 vCPU-minutes."]}}